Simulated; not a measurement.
{"formula": "Y2ZnO4", "space_group": "C2/m", "property": "point defect", "of": {"defect": "Zn on Y's site", "site": ["Y", "4i", 0.1132, 0, 0.4517]}, "method": {"name": "r²SCAN supercell at one k-point, searched from several starting structures in PBEsol, relaxed in VASP, given its energies by single points in our DFT code, corrected for its size, and set against HSE06's band edges", "program": "VASP 6.6.1 for the supercells' structures, with our DFT code for their energies, our DFT code for the band edges and the permittivity, and pydefect 0.10.1 for the correction", "known_error": "This sort of defect wasn't checked systematically, but donors' levels deeper than 0.1 eV were 0.4 eV from measured ones on average, and anion vacancies' 0.6 eV, and localised holes were up to 0.8 eV too deep; formation energies were 0.5 eV off for Schottky and Frenkel pairs, nearly all in halides, and a like calculation of neutral oxygen vacancies was 0.8 eV off. All those tests but the oxygen vacancies' had VASP's energies for the supercells, and not our DFT code's. The cells weren't relaxed again in our DFT code, which would usually change the energies only slightly. A capture's relaxation and emission peak are more sensitive to that."}, "notes": ["Charges from +1 to −1 were calculated, in a supercell of 70 atoms whose images lie 9.7 Å apart. There, at one mean-value k-point, away from Γ, VASP relaxed twelve defect structures with PBEsol, and then, with r²SCAN, the best at each charge that the defect held. A relaxation stops, often at its first step in the second functional, once it is predicted to gain under 4 meV more in the first or 8 meV in the second, and that gain is counted. One that runs out of steps may have up to 50 meV left. The size correction (after Kumagai and Oba) uses a static permittivity of 11 to 25 by axis. Of two sites it is on the one that is lowest at a charge of −1, by 0.29 eV in PBEsol. Its other charges were started only there, and on another site its levels may differ.", "The remaining notes are on the crystal's structure and ground state.", "The gap in r²SCAN is typically 20 to 30% too narrow, by our tests."], "caution": "Some of these results are doubtful; see the notes after them.", "values": {"host_band_gap_eV": 4.63, "stable_charges": [1, 0, -1], "transition_levels": [{"charges": "+1/0", "above_valence_band_eV": null, "below_conduction_band_eV": null}, {"charges": "0/-1", "above_valence_band_eV": 1.1, "below_conduction_band_eV": 3.53, "kind": "hole localised at the defect"}], "formation_energy_with_fermi_level_at_valence_band_top_eV": {"+1": null, "0": 1.92, "-1": 3.03}, "formation_energy_with_fermi_level_in_mid_gap_eV": 0.71, "growth_for_these_energies": {"favours_the_defect": "most", "chemical_potentials_from_elements_at_0_K_eV": {"Zn": -2.17, "Y": -8.03}, "in_equilibrium_with": ["the phases into which the crystal would decompose, in its place", "O₂ gas at 1000 K and 1 bar", "solid Y₂O₃ from the Materials Project", "solid ZnO from the Materials Project"]}, "opposite_growth": {"chemical_potentials_from_elements_at_0_K_eV": {"Zn": 0.0, "Y": -4.77}, "in_equilibrium_with": ["the phases into which the crystal would decompose, in its place", "elemental Zn", "solid Y₂O₃ from the Materials Project", "solid ZnO from the Materials Project"], "adds_to_formation_energy_eV": 1.09}, "unpaired_electrons": {"+1": null, "0": 1, "-1": 0}, "capture_of_a_carrier": {"charge_before": 0, "captures": "electron", "zero_phonon_line_eV": 3.53, "relaxation_energy_eV": 1.28, "mean_phonon_energy_meV": 53, "huang_rhys_factor": 24.3, "classical_barrier_to_nonradiative_capture_eV": 0.98, "emission_peak_if_radiative_eV": 2.24, "emission_width_at_300_K_eV": 0.7}}, "structure": {"cell": {"a": 13.357, "b": 3.541, "c": 9.724, "beta": 121.08}, "sites": [["Y", "4i", 0.1132, 0, 0.4517], ["Y", "4i", 0.3433, 0, 0.1874], ["Zn", "4i", 0.349, 0, 0.7898], ["O", "4i", 0.0809, 0, 0.6544], ["O", "4i", 0.2548, 0, 0.3677], ["O", "4i", 0.298, 0, 0.9326], ["O", "4i", 0.4546, 0, 0.7211]], "relaxed_in": "r²SCAN", "starting_structure": "a guess, made by putting other elements into another crystal's structure, and relaxing or resizing it with learned potentials"}, "ground_state": {"method": "r²SCAN", "program": "our DFT code", "energy_above_hull_meV_per_atom": 63, "magnetic_order": "none"}, "notes_on_the_results": {"notes": ["Aligned by the mean electrostatic potential, HSE06's valence-band top lies 0.76 eV below r²SCAN's, and its conduction-band bottom 0.33 eV above r²SCAN's, whose gap is 3.53 eV with the supercell's settings. Unless it is said below, a deep level stays put while those edges move, so its depth changes by that edge's shift.", "The formation energies and levels are from single points in our DFT code with r²SCAN, at the same k-point, on the structures that VASP relaxed: the perfect cell's and the defect's at charges of +1, 0 and −1, and also as the trapped hole distorts it. The elements' energies are our DFT code's too, as the chemical potentials are. The structures, the spins, the orbitals that decide which states count and the relaxation that follows a capture are VASP's. So are r²SCAN's own gap and band edges above, and the energy by which the perfect crystal traps a carrier, which therefore compares only roughly with the energies here.", "At the level (0/−1) the hole is localised on a pair of O that were 2.66 Å apart. Its energy is taken from the orbital that it empties, in the distorted cell with that orbital filled, since r²SCAN would spread it out, and moves with the valence-band top from r²SCAN to HSE06.", "At a charge of −1, it has 4 O at 1.99 to 2.03 Å, where Y had 7 O at 2.23 to 2.48 Å (of which 3 O are now 2.86 to 2.95 Å away), and lies 0.4 Å off the site. At a charge of +1, it has 4 O at 1.99 to 2.05 Å, where Y had 7 O at 2.23 to 2.48 Å (of which 3 O are now 2.46 to 2.80 Å away), and lies 0.5 Å off the site, and one O atom has moved 1.1 Å towards the defect's site, and two O have formed a bond of 1.52 Å. At a charge of 0 the defect has the localised hole. It is shared by two O, which close from 2.66 to 2.35 Å and hold 39% and 34% of its orbital.", "These energies put the crystal 63 meV per atom above its competing phases of other formulas, so it is taken as level with them, which narrows the chemical potentials' range or fixes them.", "At a charge of 0 the defect can capture an electron from the conduction-band bottom, which frees 3.53 eV. The atoms then move, by 3.2 amu^½ Å in mass-weighted distance, and give 1.28 eV to phonons, so the emission peaks at 2.24 eV. Of that relaxation, 0.37 eV is the correction for the cell's size, mostly for the ions' polarisation beyond it. The motion and its forces are only those within the cell. By the forces that set off that motion, the phonons' mean energy is 53 meV, and so the Huang–Rhys factor is 24. That makes the band 0.61 eV wide at half its height in the cold, and 0.70 eV at 300 K. The two states' parabolas cross 0.98 eV up, which is the classical barrier to capture without light. Any error in HSE06's gap passes into these energies. Stiff modes rule the phonons' mean energy, so the Huang–Rhys factor is a lower bound. The electron is taken from its band's edge, though by this method it first traps itself in this crystal, by 0.98 eV, which would lower the zero-phonon line by as much. In our tests in GaN, this method's emission peaks were 0.15 to 0.9 eV too low.", "By this method a hole also traps itself in the perfect crystal, by 0.57 eV, so no more than the rest of its depth binds it to the defect.", "O₂ is taken as no richer than at 1000 K and 1 bar, and all else is at 0 K. With the Fermi level less than 1.60 eV below the conduction-band bottom its energy is below zero, so it would form until it had pushed the Fermi level back. No growth is in equilibrium with so unstable a crystal. Its own atoms' chemical potentials are on average 0.06 eV higher than those that are used, and one element's may be many times that, which would shift the formation energies, but not the levels.", "The charge 0 is stable by only 0.07 eV, which is within this method's error, so it may not be stable at all. This Zn has no valence electron left to give once the defect's charge is −1, so at +1 the further holes are on the host's atoms. Only the nearest neighbours are listed, so longer bonds may be left out. HSE06 often makes so wide a gap too narrow, by a few tenths of an eV or, in the widest, by over 2 eV, so levels may lie further from one edge or both than is given, and one just inside the true gap may be missed. The edges' error also passes into the formation energies of charged states, and of those with a shallow or localised carrier.", "With two or more holes, this defect may have a lower structure than the search found, since two O atoms can then bond, and not every pair was tried. So the values that this is likeliest to change aren't given, and the others are for the structures that were found."]}, "run_times": {"this_property": ["Our DFT code, r²SCAN single point (14 atoms, 54 k-points): 9 s on 4 vCPUs (Intel Xeon).", "Our DFT code, HSE06 single point with band energies (14 atoms, 36 k-points, bands at 2 k-points): 43 s on 16 vCPUs (Intel Xeon).", "Our DFT code, r²SCAN single point with band energies (14 atoms, 108 k-points, bands at 4 k-points): 16 s on 4 vCPUs (Intel Xeon).", "Our DFT code, r²SCAN DFPT Γ-point phonons, permittivity and Born charges with their ground state (14 atoms, 54 k-points, further k-points of its own for the field's response): 34 s on 16 vCPUs (AMD EPYC).", "pydefect, finite-size charge corrections, 22 runs: 2 to 4 s each on 4 vCPUs, summing to 58 s.", "Our DFT code, r²SCAN single point, 5 runs (70 atoms, 1 k-point): from 18 s (charged cell) to 53 s (spin-polarised) on 4 vCPUs (Intel Xeon), summing to 2.6 min.", "Our DFT code, r²SCAN single point with band energies (14 atoms, 108 k-points, bands at 15 k-points): 12 s on 4 vCPUs (Intel Xeon).", "Its runs, timed or not, include those on the perfect crystal, and any on an element, but not those behind its hull of competing phases."]}}